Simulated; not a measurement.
{"formula": "PrAsSe", "space_group": "P4/nmm", "property": "surface energy and work function", "of": {"face": "(1 0 0)", "termination": "PrAsSe, with PrAsSe at 2.02 Å beneath it as cut"}, "method": {"name": "r²SCAN on a slab", "program": "our DFT code", "known_error": "In our r²SCAN tests, work functions were 0.2 eV too low on average and up to 0.7 (37 faces of 16 crystals), and five elements' mean surface energies within 21% of measurement; compounds' are untested."}, "notes": ["The surface stress is rough: in our test on one face of a metal, it went from 0.8 to 1.9 N/m with the mesh and the thickness.", "The cut breaks 10.9 Pr–Se (2.98 Å), 5.4 As–As (2.85 Å) and 5.4 Pr–As (3.24 Å) bonds per nm², for the two new faces together.", "The slab is bare and stoichiometric. A learned potential (PET-OMat) chose its cut and starting positions, from which r²SCAN relaxed it, with its middle held. A reconstruction may have been missed, and no other thickness was tried.", "The remaining notes are on the crystal's structure and ground state.", "A real form can lie above another if it is made at high pressure or temperature. DFT can also misrank two forms, as r²SCAN puts rutile above anatase, and hcp Co above bcc.", "Pr is calculated as trivalent, with its 4f electrons held in the core, so their moment and levels are left out. Its PAW file is pslibrary's, regenerated with an added f projector that was set by agreement with VASP."], "caution": "Some of these results are doubtful; see the notes after them.", "values": {"surface_energy_J_per_m2": 0.97, "work_function_eV": 4.36, "tensile_surface_stress_averaged_over_directions_N_per_m": 1.0, "outer_atoms_move_out_from_slab_middle_A": {"Pr": -0.14, "As": -0.11, "Se": 0.23}}, "structure": {"origin_choice": 2, "cell": {"a": 4.028, "c": 9.133}, "sites": [["Pr", "2c", 0.25, 0.25, 0.2781], ["As", "2a", 0.75, 0.25, 0], ["Se", "2c", 0.25, 0.25, 0.6247]], "relaxed_in": "r²SCAN", "starting_structure": "a calculated one from the Materials Project", "slab": {"atoms": 24, "thickness_A": 16.1, "surface_cell": {"a": 4.03, "b": 9.13, "gamma": 90.0}}}, "ground_state": {"method": "r²SCAN", "program": "our DFT code", "energy_above_hull_meV_per_atom": 37, "magnetic_order_without_4f_moments": "none"}, "notes_on_the_results": {"notes": ["Relaxed in a learned potential, the crystal itself gains a little by distorting, which may have lowered this surface energy by up to 0.04 J/m².", "The slab has a gap of 0.16 eV, at whose middle the Fermi level is taken.", "Another cut of this face gives 0.88 J/m².", "The remaining notes are on the crystal's structure and ground state.", "The crystal lies 37 meV per atom above another structure of this formula, one built by analogy with a form of CeAsSe, in space group Pnma."]}, "run_times": {"this_property": ["The learned potential PET-OMat, first guess at the structure, which DFT may not use (6 atoms): 11 s on 4 vCPUs (AMD EPYC).", "The learned potential PET-OMat, screening and relaxations of candidate slabs, 4 runs (at most 128 atoms): from 37 s (1 face) to 2.1 min (12 faces) on 16 vCPUs (AMD EPYC), summing to 4.1 min.", "Our DFT code, r²SCAN relaxation in a fixed cell, 4 runs (cell with vacuum): from 39 s (24 atoms, 36 k-points, 6 steps) to 2.1 min (48 atoms, 20 k-points, 6 steps) on 16 vCPUs (AMD EPYC), summing to 4.4 min.", "Our DFT code, r²SCAN single point, 5 runs: from 26 s (12 atoms, 714 k-points) to 3.0 min (48 atoms, 42 k-points, cell with vacuum) on 16 vCPUs (AMD EPYC), summing to 6.1 min.", "Our DFT code, r²SCAN single point, 3 runs (6 atoms): from 42 s (1,428 k-points) to 93 s (1,440 k-points) on 4 vCPUs (AMD EPYC), summing to 3.1 min.", "Our DFT code, r²SCAN single point with band energies, 2 runs (24 atoms, 84 k-points, bands at 21 k-points, cell with vacuum): 55 to 73 s each on 16 vCPUs (AMD EPYC).", "Together these used 4.7 vCPU-hours.", "These runs were for 4 cuts of its faces together."]}}